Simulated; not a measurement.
{"formula": "Y2ZnGa2", "space_group": "C2/m", "property": "orbital make-up of the electronic states", "method": {"name": "r²SCAN, with Löwdin's projections of the states", "program": "our DFT code", "known_error": "In our tests on 61 crystals, our DFT code and VASP agreed within 0.05 eV on a centre and 1 point on a share nine times in ten, but another choice of orbitals often changes a share by 10 to 60% of itself, and typically moves a centre by 0.1 eV, or by 0.3 for an early metal's d and 0.7 for a metal's p."}, "notes": ["Our DFT code projects the states on free atoms' orbitals, made orthogonal by Löwdin's method, and our own script averages over energy, so counts and shares are approximate.", "A shell's centre is the mean energy of the middle 80% of its filled states, over all its element's atoms, and its marks are the means around their 10% and 90% points. Its count includes its share of the bonds, so a formally empty shell has one too.", "In our tests against measurement (in arXiv:1505.05245 and arXiv:2007.11150), r²SCAN put the d states of Zn and Cd 1.6 to 3.2 eV too high.", "Energies are from the Fermi level, and states are counted down to −17 eV. A shell may have gaps between its marks, so its centre is a mean and needn't be a level. Weight in a distant band can pull a mark far out, and the centre too.", "Densities of states are of both spins, and are converged to about 5%, except beside narrow peaks and in dips. Those at the Fermi level are averaged over about 0.1 eV, so beside a steep edge they take in its tail.", "The rest of the states lies in shells that aren't named, such as most elements' outer s, or in no orbital, as between the atoms. Most metals' empty p shells aren't projected on, so their neighbours' counts and shares take in part of that weight.", "The d shell of Y is wide enough to take in part of the neighbours' states, so its weight in the filled states and at the Fermi level can be too high."], "caution": "The crystal's structure or ground state is in some doubt; see the notes after the results.", "structure": {"cell": {"a": 10.671, "b": 4.348, "c": 10.444, "beta": 118.25}, "sites": [["Y", "4i", 0.0135, 0, 0.329], ["Y", "4i", 0.1845, 0, 0.0972], ["Zn", "4i", 0.2742, 0, 0.6526], ["Ga", "4i", 0.3611, 0, 0.4356], ["Ga", "4i", 0.4829, 0, 0.1165]], "relaxed_in": "r²SCAN", "starting_structure": "a calculated one from the Alexandria database"}, "values": {"filled_shells": {"Y 4d": {"electrons_per_atom": 2.1, "centre_eV": -1.83, "lower_mark_eV": -6.1, "upper_mark_eV": -0.3}, "Zn 3d": {"electrons_per_atom": 9.9, "centre_eV": -7.4, "lower_mark_eV": -7.7, "upper_mark_eV": -7.1}, "Ga 4s": {"electrons_per_atom": 1.2, "centre_eV": -6.44, "lower_mark_eV": -8.5, "upper_mark_eV": -2.9}, "Ga 4p": {"electrons_per_atom": 2.7, "centre_eV": -2.12, "lower_mark_eV": -5.8, "upper_mark_eV": -0.6}}, "states_at_the_fermi_level_per_eV_per_atom": 0.39, "mean_states_per_eV_per_atom_in_ranges_from_the_fermi_level": {"−1.5 to 0 eV": 0.69, "−0.3 to 0 eV": 0.52, "0 to 0.3 eV": 0.32, "0 to 1.5 eV": 0.47}, "shares_at_the_fermi_level_percent": {"Y 4d": 66, "Ga 4p": 24, "Ga 4s": 1, "Zn 3d": 1, "the rest": 8}, "states_at_the_fermi_level_per_eV_per_atom_of_its_element": {"Y 4d": 0.65, "Zn 3d": 0.013, "Ga 4s": 0.014, "Ga 4p": 0.24}}, "ground_state": {"method": "r²SCAN", "program": "our DFT code", "energy_above_hull_meV_per_atom": 23, "magnetic_order": "ferromagnetic", "kind_of_order_is_decided_in_this_method": false}, "notes_on_the_results": {"notes": ["Within 1.5 eV of the Fermi level the density of states, per eV and atom and averaged over about 0.1 eV, is highest (0.83) at −1.00 eV. It stays above half of that from −2.03 to −0.03 eV, which reaches beyond those 1.5 eV. Within 1.5 eV of the Fermi level it is lowest (0.31) at +0.25 eV.", "The remaining notes are on the crystal's structure and ground state.", "The magnetic order is undecided, since a rougher run with opposed spins, which are slight within the atomic spheres, ended near or below parallel spins and wasn't followed up. DFT often gives a metal weak moments that the real one lacks, so this one's may not be real."]}, "run_times": {"this_property": ["Our DFT code, r²SCAN single point with density of states (10 atoms, 9×9×9 k-mesh, 17×17×17 k-mesh for the density of states, spin-polarised): 5.5 min on 16 vCPUs (Intel Xeon)."]}}